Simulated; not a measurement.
{"formula": "VSeI", "space_group": "I-4m2", "property": "refractive index and optical absorption", "method": {"name": "r²SCAN+rVV10 by independent particles, moved to HSE06's gap, without excitons, local fields, phonons or spin–orbit coupling", "program": "dft", "known_error": "We have no test on magnets, and in our tests on 54 other crystals with direct gaps over 1.2 eV, it missed the refractive index measured below the gap by 3% on average."}, "notes": ["In a magnet one shift for all transitions is crude, and those within an ion's own shell, which colour many such crystals, are missing. If p, d or f levels of I form a band edge, spin–orbit coupling mixes them, which can brighten a weak or forbidden transition, though not one that parity forbids.", "HSE06 can hold up moments and open a false gap in a compound that is really a metal, as many with one d electron or a mixed valence are.", "The onsets share the error of HSE06's gap. In our tests on 44 magnetic insulators of 3d metals, HSE06 missed the measured gap, mostly an edge of absorption, by 0.7 eV on average, and was usually too wide.", "The remaining notes are on the crystal's structure and ground state.", "Without a U, the gap in r²SCAN+rVV10 of a compound with moments on an open d shell can be several times too narrow.", "r²SCAN+rVV10 can choose the wrong magnetic order, or give one to a crystal that really has none."], "caution": "Some of these results are doubtful; see the notes after them.", "values": {"refractive_index_at_long_wavelengths": 2.88, "electronic_permittivity": 8.28, "refractive_index_at_589_nm": 3.05, "refractive_index_at_589_nm_by_polarisation": {"across c": 3.15, "along c": 2.84}, "birefringence_at_long_wavelengths": 0.029, "birefringence_at_589_nm": 0.31, "abbe_number": null, "onset_of_direct_absorption_at_1_per_μm_eV": 1.48, "onset_above_band_gap_eV": 0.0, "onset_of_direct_absorption_at_10_per_μm_eV": 1.73, "direct_absorption_at_589_nm_per_μm": 12, "efficiency_of_an_ideal_solar_cell_0.5_μm_thick_by_direct_absorption_percent": 32.0}, "structure": {"cell": {"a": 7.707, "c": 10.508}, "sites": [["V", "8i", 0.2238, 0, 0.0978], ["Se", "8i", 0.2334, 0, 0.8688], ["I", "8i", 0.2563, 0, 0.3765]], "relaxed_in": "r²SCAN+rVV10", "starting_structure": "a guess, made by putting other elements into another crystal's structure, and relaxing or resizing it with learned potentials"}, "ground_state": {"method": "r²SCAN+rVV10", "program": "dft", "energy_above_hull_meV_per_atom": 16, "magnetic_order": "antiferromagnetic", "kind_of_order_is_decided_in_this_method": false}, "notes_on_the_results": {"notes": ["Every transition is moved up by 0.74 eV, which makes the least direct gap 1.48 eV, as in HSE06. That is also its band gap.", "The transition across r²SCAN+rVV10's least direct gap is weak: its Kane energy 2|p|²/m is 0.01 eV, as a mean over polarisations (0.02 across c and 0.00 along c). The first transition at that point whose mean Kane energy is 1 eV or more lies 2.03 eV higher.", "The polarisations' onsets lie close together: their spread, from where one reaches 1 per μm to where all do, is 0.02 eV.", "Up to 8 eV, the mean ε₂, smoothed by 0.1 eV, has peaks of 5.1 at 2.3 eV and 9.6 at 4.6 eV.", "Light of 589 nm lies above the direct gap, so the index there is the real part of a complex one, which we haven't tested and which can change fast with the wavelength. The mean index rises by 0.0722 from 656 to 486 nm, for an Abbe number of 28.6, which doesn't count, since the crystal absorbs at or near those wavelengths.", "Sunlight (AM1.5G) offers 29.6 mA/cm² above the band gap of 1.48 eV, of which a film 500 nm thick on a mirror, with no reflection at its front, absorbs 29.3. With only the radiative loss of a perfect absorber with that gap, a film's efficiency would be 32.0%.", "The remaining notes are on the crystal's structure and ground state.", "The crystal's relaxation began in space group F-43m with 12 atoms in the primitive cell, and didn't keep that symmetry.", "The magnetic order is undecided, since the states that were compared may fill their orbitals differently.", "Against the structure on which the magnetic orders were first compared, the lowest one's relaxation strains the crystal by up to 2.1% and shifts atoms by up to 0.13 Å."]}, "run_times": {"this_property": ["HSE06 single point with band energies (24 atoms, 18 k-points, bands at 5 k-points, spin-polarised): 2.0 min on 32 vCPUs (Intel Xeon).", "r²SCAN+rVV10 single point with independent-particle optics (24 atoms, 64 k-points, 337 bands, k·p interpolation between the k-points, spin-polarised): 90 s on 16 vCPUs (AMD EPYC).", "r²SCAN+rVV10 single point with independent-particle optics (24 atoms, 64 k-points, 1 k-point for the optics, 76 empty bands, spin-polarised): 55 s on 16 vCPUs (AMD EPYC).", "Together these used 1.7 vCPU-hours."]}}